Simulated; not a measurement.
{"formula": "Tl3CaCd2F9", "space_group": "P-3m1", "property": "refractive index and optical absorption", "method": {"name": "r²SCAN by independent particles, moved to HSE06's gap, without excitons, local fields, phonons or spin–orbit coupling", "program": "dft", "known_error": "In our tests on 54 crystals with direct gaps over 1.2 eV, it missed the refractive index measured below the gap by 3% on average, while Abbe numbers were about a quarter too high, and absorption near the edge was often only half the measured."}, "notes": ["The onsets share the error of HSE06's gap. In our tests on ten halides of Tl or Pb, HSE06 without spin–orbit coupling missed the measured gap by 0.3 eV on average, either way.", "In our tests on five halides of Tl or Pb, HSE06's gap with the coupling was 0.4 to 1.0 eV narrower than the measured one.", "The remaining notes are on the crystal's structure and ground state.", "Without spin–orbit coupling, the gap in r²SCAN of a halide of Tl or Pb is typically about 10% too narrow.", "With spin–orbit coupling a gap in r²SCAN is usually too narrow, so it needn't be nearer the real one than the gap without."], "caution": "Some of these results are doubtful; see the notes after them.", "structure": {"cell": {"a": 6.248, "c": 7.674}, "sites": [["Tl", "1a", 0, 0, 0], ["Tl", "2d", "1/3", "2/3", 0.3126], ["Ca", "1b", 0, 0, 0.5], ["Cd", "2d", "1/3", "2/3", 0.83], ["F", "3e", 0.5, 0, 0], ["F", "6i", 0.1646, 0.8354, 0.6718]], "relaxed_in": "r²SCAN", "starting_structure": "a calculated one from the Alexandria database"}, "values": {"refractive_index_at_long_wavelengths": 1.73, "electronic_permittivity": 2.98, "refractive_index_at_589_nm": 1.76, "birefringence_at_long_wavelengths": 0.001, "birefringence_at_589_nm": 0.001, "abbe_number": 35, "onset_of_direct_absorption_at_1_per_μm_eV": 5.5, "onset_above_band_gap_eV": 0.04, "onset_of_direct_absorption_at_10_per_μm_eV": 5.63, "direct_absorption_at_589_nm_per_μm": 0, "efficiency_of_an_ideal_solar_cell_0.5_μm_thick_by_direct_absorption_percent": 0.0}, "ground_state": {"method": "r²SCAN", "program": "dft", "energy_above_hull_meV_per_atom": 19, "magnetic_order": "none"}, "notes_on_the_results": {"notes": ["Every transition is moved up by 0.82 eV, which makes the least direct gap 5.50 eV, as in HSE06. The band gap in HSE06 is 5.46 eV, and without phonons nothing is absorbed between the two.", "The transition across r²SCAN's least direct gap, at L, is allowed: its Kane energy 2|p|²/m is 3.22 eV, as a mean over polarisations (3.3 across c and 3.0 along c).", "Up to 13 eV, the mean ε₂, smoothed by 0.1 eV, has 5 peaks, of which the lowest in energy and the most prominent are 3.8 at 7.0 eV, 3.8 at 7.9 eV, 4.9 at 8.9 eV and 2.3 at 12.1 eV.", "Spin–orbit coupling, which is left out, narrows the least direct gap by 0.17 eV, and may move the onsets by as much."]}, "run_times": {"this_property": ["HSE06 single point with band energies (15 atoms, 18 k-points, bands at 2 k-points): 13 s on 16 vCPUs (Intel Xeon).", "r²SCAN single point with independent-particle optics (15 atoms, 100 k-points, 134 bands, k·p interpolation between the k-points): 63 s on 4 vCPUs (Intel Xeon).", "r²SCAN single point with independent-particle optics (15 atoms, 100 k-points, 1 k-point for the optics, 37 empty bands): 30 s on 4 vCPUs (Intel Xeon).", "Together these used 9.7 vCPU-minutes."]}}